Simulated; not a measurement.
{"formula": "YAuSnS3", "space_group": "Pnma", "property": "electric field gradients and quadrupole couplings", "method": {"name": "r²SCAN", "program": "dft", "known_error": "These runs use's own PAW data, which differ from the ground state's."}, "notes": ["The gradients are for atoms at rest. Vzz is the tensor's principal value of largest size. A coupling is the size of eQVzz/h, for the isotope's tabulated quadrupole moment Q (Stone, IAEA, INDC(NDS)-0833, 2021). A site's number counts its element's sites in the structure's order.", "Spin–orbit coupling is left out, which can move the gradients at and beside Au and Sn. In our tests it moved some heavy elements' by next to nothing, and Bi's in Bi₂Se₃ by over half."], "structure": {"cell": {"a": 10.251, "b": 4.042, "c": 14.18}, "sites": [["Y", "4c", 0.0151, 0.25, 0.2386], ["Au", "4c", 0.2412, 0.25, 0.5972], ["Sn", "4c", 0.267, 0.25, 0.9412], ["S", "4c", 0.0175, 0.25, 0.6276], ["S", "4c", 0.2581, 0.25, 0.3159], ["S", "4c", 0.4672, 0.25, 0.6115]], "relaxed_in": "r²SCAN", "starting_structure": "a calculated one from the Open Quantum Materials Database"}, "values": {"sites": {"Y": {"Vzz_1e21_V_per_m2": 5.7, "asymmetry": 0.16}, "Au": {"Vzz_1e21_V_per_m2": -43.9, "asymmetry": 0.08, "Vzz_axis": "along a (towards a neighbouring S)", "isotope": "197Au", "quadrupole_coupling_size_MHz": 581, "highest_NQR_line_MHz": 291}, "Sn": {"Vzz_1e21_V_per_m2": 12.5, "asymmetry": 0.53}, "S1": {"Vzz_1e21_V_per_m2": 10.8, "asymmetry": 0.42, "isotope": "33S", "quadrupole_coupling_size_MHz": 18.1, "highest_NQR_line_MHz": 9.33}, "S2": {"Vzz_1e21_V_per_m2": -6.62, "asymmetry": 0.62, "isotope": "33S", "quadrupole_coupling_size_MHz": 11.1, "highest_NQR_line_MHz": 5.9}, "S3": {"Vzz_1e21_V_per_m2": 12.3, "asymmetry": 0.15, "isotope": "33S", "quadrupole_coupling_size_MHz": 20.6, "highest_NQR_line_MHz": 10.3}}}, "ground_state": {"method": "r²SCAN", "program": "dft", "energy_above_hull_meV_per_atom": 46, "magnetic_order": "none"}, "notes_on_the_results": {"notes": ["Among the atoms of Au, Vzz lies along 2 different directions.", "By Löwdin's projections in the DFT code, Au's d orbitals hold 9.62 electrons, and dxy + dx²−y² − (dxz + dyz)/2 − dz² is +0.21, with z along the axis of Vzz. These counts move charge from anions to cations, so they compare only between sites with like neighbours, and to about 0.03 electron. A positive imbalance makes Vzz more positive, but uneven p orbitals, which aren't counted, often outweigh it.", "The gradient at Au is less sure than the known error says. Those of linear gold(I) were 11 to 38% too small, and those of square-planar gold(III) up to 1.9 mm/s off, most of all where the measured one is near zero.", "The remaining notes are on the crystal's structure and ground state.", "At its size, the gap in r²SCAN is typically 20 to 40% too narrow, by our tests, and can be under half the real one."]}, "run_times": {"this_property": ["r²SCAN single point with electric field gradients (24 atoms, 72 k-points): 58 s on 4 vCPUs (Intel Xeon).", "r²SCAN single point (24 atoms, 72 k-points): 11 s on 16 vCPUs (AMD EPYC).", "Together these used 6.8 vCPU-minutes."]}}